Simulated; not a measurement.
{"formula": "BaLa2ZnS5", "space_group": "I4/mcm", "property": "point defect", "of": {"defect": "S vacancy", "site": ["S", "4c", 0, 0, 0]}, "method": {"name": "r²SCAN supercell at one k-point, searched from several starting structures in PBEsol, corrected for its size, and set against HSE06's band edges", "program": "VASP 6.6.1, with our DFT code for the band edges and the permittivity, and pydefect 0.10.1 for the correction", "known_error": "Seven anion vacancies' levels were 0.6 eV from measured ones on average; formation energies were 0.5 eV off for Schottky and Frenkel pairs, nearly all in halides, and a like calculation of neutral oxygen vacancies was 0.8 eV off."}, "notes": ["The remaining notes are on the crystal's structure and ground state.", "The gap in r²SCAN is typically 20 to 30% too narrow, by our tests."], "caution": "Some of these results are doubtful; see the notes after them.", "structure": {"cell": {"a": 8.009, "c": 13.671}, "sites": [["Ba", "4a", 0, 0, 0.25], ["La", "8h", 0.1632, 0.6632, 0], ["Zn", "4b", 0, 0.5, 0.25], ["S", "4c", 0, 0, 0], ["S", "16l", 0.1495, 0.6495, 0.3633]], "relaxed_in": "r²SCAN", "starting_structure": "a measured one from the Crystallography Open Database"}, "values": {"host_band_gap_eV": 2.33, "stable_charges": [2, 1, 0], "further_charges_may_be_stable": true, "transition_levels": [{"charges": "+2/+1", "above_valence_band_eV": 2.16, "below_conduction_band_eV": 0.17}, {"charges": "+1/0", "above_valence_band_eV": null, "below_conduction_band_eV": null}], "formation_energy_with_fermi_level_at_valence_band_top_eV": {"+2": -2.64, "+1": -0.48, "0": null}, "formation_energy_with_fermi_level_in_mid_gap_eV": -0.3, "growth_for_these_energies": {"favours_the_defect": "most", "chemical_potentials_from_elements_at_0_K_eV": {"S": -2.03}, "in_equilibrium_with": ["solid BaLa₂S₄ (structure by analogy)", "solid BaS from the Materials Project", "solid LaZn₁₃ from the Materials Project"]}, "opposite_growth": {"chemical_potentials_from_elements_at_0_K_eV": {"S": -0.13}, "in_equilibrium_with": ["solid ZnS from the Materials Project", "solid LaS₂ from the Materials Project", "solid Ba₂ZnS₃ from the Materials Project"], "adds_to_formation_energy_eV": 1.9}, "unpaired_electrons": {"+2": 0, "+1": 1}, "capture_of_a_carrier": {"charge_before": 1, "captures": "hole", "zero_phonon_line_eV": 2.16, "relaxation_energy_eV": 0.23, "mean_phonon_energy_meV": 27, "huang_rhys_factor": 8.7, "classical_barrier_to_nonradiative_capture_eV": 4.0, "emission_peak_if_radiative_eV": 1.93, "emission_width_at_300_K_eV": 0.27}}, "ground_state": {"method": "r²SCAN", "program": "our DFT code", "energy_above_hull_meV_per_atom": 0, "magnetic_order": "none"}, "notes_on_the_results": {"notes": ["Charges from +2 to 0 were calculated, in a supercell of 72 atoms whose images lie 11.3 Å apart. There, at one mean-value k-point, away from Γ, VASP relaxed six defect structures with PBEsol, and then, with r²SCAN, the best at each charge that the defect held. A relaxation stops, often at its first step in the second functional, once it is predicted to gain under 4 meV more in the first or 8 meV in the second, and that gain is counted. One that runs out of steps may have up to 50 meV left. The size correction (after Kumagai and Oba) uses a static permittivity of 20 to 22 by axis. Of two sites it is on the one that is lowest at a charge of +2, by 0.82 eV in PBEsol. Its other charges were started only there, and on another site its levels may differ.", "Aligned by the mean electrostatic potential, HSE06's valence-band top lies 0.36 eV below r²SCAN's, and its conduction-band bottom 0.13 eV above r²SCAN's, whose gap is 1.84 eV with the supercell's settings. Unless it is said below, a deep level stays put while those edges move, so its depth changes by that edge's shift.", "The level (+1/0) isn't given: a further electron may well be held like the one before it, but this method can't show how deeply. It isn't known whether the defect can turn negative.", "At a charge of +2, its 4 nearest La (at first 3.00 Å away) move about 0.2 Å outwards, its 2 nearest Ba (at first 3.42 Å away) move about 0.15 Å outwards, and its 8 nearest S (at first 3.58 Å away) move about 0.2 Å inwards. At a charge of +1, with one unpaired electron and 82% of the atoms' spin on eight La, its 4 nearest La (at first 3.00 Å away) move about 0.2 Å outwards, its 2 nearest Ba (at first 3.42 Å away) move about 0.15 Å outwards, and its 8 nearest S (at first 3.58 Å away) move about 0.2 Å inwards.", "At a charge of +1 the defect can capture a hole from the valence-band top, which frees 2.16 eV. The atoms then move, by 1.4 amu^½ Å in mass-weighted distance, and give 0.23 eV to phonons, so the emission peaks at 1.93 eV. Of that relaxation, 0.15 eV is the correction for the cell's size, mostly for the ions' polarisation beyond it. The motion and its forces are only those within the cell. By the forces that set off that motion, the phonons' mean energy is 27 meV, and so the Huang–Rhys factor is 8.7. That makes the band 0.19 eV wide at half its height in the cold, and 0.27 eV at 300 K. The two states' parabolas cross 4.0 eV up, which is the classical barrier to capture without light. Any error in HSE06's gap passes into these energies. Stiff modes rule the phonons' mean energy, so the Huang–Rhys factor is a lower bound. In our tests in GaN, this method's emission peaks were 0.15 to 0.9 eV too low.", "Much of the conduction-band bottom lies on La, whose 4f levels r²SCAN misplaces, so the defect's levels are less sure than usual.", "These further numbers aren't settled. By r²SCAN's own states, at +2, +1 and 0, (+1/0) lies 0.36 eV inside the conduction band. A carrier in a wide orbital is counted from its band edge there, and moves with it from r²SCAN to HSE06. The energy of so spread an electron depends on the cell. At its one k-point, the perfect crystal's lowest empty level lies 0.29 eV above the conduction-band bottom.", "These numbers aren't settled, and are only for information. With the Fermi level at the valence-band top, the formation energy came out at 1.84 eV or less at a charge of 0. A bound isn't a run's energy, but that of the next charge with a weakly bound carrier added.", "With the Fermi level less than 1.32 eV above the valence-band top its energy is below zero, so it would form until it had pushed the Fermi level back."]}, "run_times": {"this_property": ["Our DFT code, r²SCAN single point (18 atoms, 3×3×3 k-mesh): 11 s on 4 vCPUs (AMD EPYC).", "Our DFT code, HSE06 single point with band energies (18 atoms, 3×3×3 k-mesh, bands at 1 k-point): 1.8 min on 16 vCPUs (AMD EPYC).", "Our DFT code, r²SCAN single point with band energies (18 atoms, 75 k-points, bands at 4 k-points): 19 s on 4 vCPUs (AMD EPYC).", "Our DFT code, r²SCAN DFPT Γ-point phonons, permittivity and Born charges with their ground state (18 atoms, 32 k-points, further k-points of its own for the field's response): 43 s on 16 vCPUs (AMD EPYC).", "pydefect, finite-size charge corrections, 9 runs: 2 to 3 s each on 4 vCPUs, summing to 21 s.", "Its runs, timed or not, include those on the perfect crystal, and any on an element, but not those behind its hull of competing phases."]}}